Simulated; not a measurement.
{"formula": "ScAg2Al", "space_group": "Fm-3m", "property": "dilute substitutional solute", "of": {"solute": "Si"}, "method": {"name": "r²SCAN supercell, relaxed in a fixed cell and corrected for its strain", "program": "dft", "known_error": "In pure non-magnetic metals, plain r²SCAN missed 22 measured heats of solution by 0.13 eV on average and up to 0.5, 32 changes of volume by 0.6 Å³ and up to 3.8, with transition metals' the worst, and 18 bindings with a vacancy by 0.07 eV and up to 0.2, and all three heats at saturation were 0.3 to 0.7 eV too high; no compound was checked."}, "notes": ["One atom of Si took the place of one of Ag or Al or Sc in a supercell of 48 atoms that repeats every 9.3 Å, and the atoms were relaxed in the fixed cell. Each of three unlike sites was calculated."], "structure": {"cell": {"a": 6.559}, "sites": [["Sc", "4a", 0, 0, 0], ["Ag", "8c", 0.25, 0.25, 0.25], ["Al", "4b", 0.5, 0.5, 0.5]], "relaxed_in": "r²SCAN", "starting_structure": "a measured one from the Crystallography Open Database"}, "values": {"replaces": "Ag", "heat_of_solution_from_its_element_eV": 0.09, "chemical_potential_of_the_replaced_atom_for_that_heat_from_its_element_eV": -0.07, "heat_of_solution_at_saturation_eV": 0.9, "change_of_volume_Å3_per_solute_atom": -2.7, "strongest_binding_with_a_neighbouring_vacancy_that_is_not_rare_at_that_chemical_potential_eV": 0.14, "that_vacancy_is_of": "Ag"}, "ground_state": {"method": "r²SCAN", "program": "dft", "energy_above_hull_meV_per_atom": 0, "magnetic_order": "none"}, "notes_on_the_results": {"notes": ["Its heat of solution on Ag is 0.09 eV, counted from Si (space group Fd-3m). That is for the growth of the host that favours the solute most, with a chemical potential, counted from the element at 0 K, of −0.07 eV for Ag, in equilibrium with solid ScAg₂ from the Materials Project and solid Sc₂AgAl₃ from our own calculations. The heat would be 0.24 eV on Al and 1.97 eV on Sc, in the growth that favours each. So those differences needn't be site preferences. The Si prefers the site of Ag to that of Al by 0.15 eV where the host is grown poorest in Ag, the site of Ag to that of Al by 0.11 eV where it is poorest in Al, and the site of Ag to that of Al by 0.21 eV where it is poorest in Sc. At saturation the heat on Ag is 0.90 eV, with chemical potentials, counted from the elements at 0 K, of −0.74 eV for Si and 0.00 eV for Ag, in equilibrium with solid Ag₄Al (structure by analogy), solid ScAl₃ from the Materials Project and solid ScSi from the Materials Project. That heat depends on how stable solid Ag₄Al really is, for which only a predicted structure was used. The higher the heat at saturation, the less dissolves.", "With the Si on Ag, relaxing moves the nearest atoms: 4 Sc by 0.09 Å inwards; 4 Al by 0.02 Å outwards; 6 Ag by 0.07 Å outwards. The Si stays on the site, and as nearest neighbours has 4 Sc at 2.75 Å, 4 Al at 2.86 Å and 6 Ag at 3.35 Å. By the cell's stress and the host's bulk modulus, each atom of Si would shrink the crystal by 2.7 Å³, or 15% of a mean atom's volume. This state has no moments, and no run started with one on the solute.", "On Al the Si would change the volume by −2.0 Å³, and has 8 Ag at 2.88 Å and 6 Sc at 3.24 Å. On Sc it would change the volume by +1.9 Å³, ends 0.99 Å off the site, and has 7 Ag at 2.41 to 2.80 Å and 2 Al at 2.79 to 2.83 Å.", "Its binding energy with a vacancy of Ag at 3.28 Å is 0.14 eV, so they attract. There the Si, which is on Ag, moves 0.05 Å towards the empty site. With other neighbours it is 0.27 eV for Al at 2.84 Å and −0.01 eV for Sc at 2.84 Å. Each is counted from the solute and the vacancy in cells of their own, with every cell corrected for its strain. A lone vacancy takes 0.64 eV on Ag, 0.77 eV on Sc and 1.79 eV on Al, in the growth for which the heat of solution is given. A kind that takes over 0.3 eV more than the cheapest is rare, and its binding doesn't count.", "No site between the atoms was calculated. Each cell was relaxed again after the Si, or a lone vacancy's neighbour, had been pushed 0.3 Å off its place, so that no symmetry could hold it. That lowered the cell's energy by 0.16 eV for the lone Si on Sc and 0.25 eV for the lone vacancy of Sc, and the results above are for those forms. A lower form may still have been missed. Zero-point motion and the entropy of vibrations are left out."]}, "run_times": {"this_property": ["Choice of a supercell: 2 s on 16 vCPUs (Intel Xeon).", "r²SCAN single point, 2 runs: 54 s (4 atoms, 2,304 k-points) and 62 s (47 atoms, 18 k-points, spin-polarised) on 4 vCPUs.", "r²SCAN single point, 23 runs: from 18 s (4 atoms, 2,304 k-points) to 3.6 min (47 atoms, 192 k-points) on 16 vCPUs, summing to 29 min.", "r²SCAN relaxation in a fixed cell, 29 runs (18 k-points): from 16 s (48 atoms, 4 steps) to 1.8 min (47 atoms, 7 steps) on 16 vCPUs, summing to 18 min.", "Together these used 13 vCPU-hours.", "Its runs, timed or not, include those on the perfect crystal, but not any shared ones behind its elements' energies and its competing phases."]}}